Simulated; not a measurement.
{"formula": "Tl3U3HfS8", "space_group": "R-3m", "property": "magnetic ground state among collinear orders", "method": {"name": "r²SCAN+rVV10", "program": "dft", "known_error": "On compounds of Ce, Yb and the actinides in our tests, it told rightly whether a magnet has a net moment or is an antiferromagnet in 29 of 41, and gave moments to 30 of 43 that have no magnetic order. Its competing phases and elements may have used any of our builds. Put on one zero, their energies agreed within 0.13 meV per atom in nine of ten, but about one magnetic run in fifty ended in another state."}, "notes": ["The moments are spins alone, and a site's is that within a sphere whose radius is about 0.4 of its atom's shortest bond.", "The values with spin–orbit coupling rest on a further run, with no atom moved and the spins started along c. All the others leave it out. A small change in an actinide's spin doesn't show that the coupling matters little.", "A partly filled 5f shell has several states in r²SCAN, and a calculation can end in one that is up to 0.1 eV per atom above the lowest, with another gap and another ranking of the magnetic orders.", "The moments on uranium are the spins alone, without the orbital moment, which opposes the spin and is usually as large or larger. The real moments on uranium, and their order, may be quite different, or they may vanish.", "r²SCAN puts the filled 5f levels of uranium too high and the empty ones too low, which can close a gap.", "r²SCAN+rVV10 can give a metal moments that are too large, or that the real one lacks, and can choose the wrong order."], "caution": "Some of these results are doubtful; see the notes after them.", "structure": {"cell": {"a": 7.897, "c": 22.773}, "sites": [["Tl", "9d", 0.5, 0, 0.5], ["U", "9e", 0.5, 0, 0], ["Hf", "3a", 0, 0, 0], ["S", "6c", 0, 0, 0.2638], ["S", "18h", 0.1546, 0.8454, 0.065]], "relaxed_in": "r²SCAN+rVV10", "starting_structure": "a calculated one from the Alexandria database"}, "values": {"magnetic_order": "antiferromagnetic", "kind_of_order_is_decided_in_this_method": false, "net_moment_μB_per_formula_unit": 0.0, "site_moments_μB": {"U": [2.43, -2.43], "Hf": [0.11, -0.11]}, "with_spin_orbit": {"sizes_of_spin_moments_μB": {"U": 2.27}}, "without_it_on_the_same_k_points": {"sizes_of_spin_moments_μB": {"U": 2.45}}, "list_of_orders": [{"order": "the ground state's order (spins opposed in none of the U–U pairs at 3.95 Å and all at 7.93 Å)", "energy_meV_per_magnetic_atom": -0.1}, {"order": "parallel spins", "energy_meV_per_magnetic_atom": 0}, {"order": "spins opposed in 1/3 of the U–U pairs at 3.95 Å and 2/3 at 7.93 Å", "energy_meV_per_magnetic_atom": 12.6}, {"order": "spins opposed in 1/3 of the U–U pairs at 3.95 Å and 5/6 at 7.93 Å", "energy_meV_per_magnetic_atom": 14.7}]}, "ground_state": {"method": "r²SCAN+rVV10", "program": "dft", "energy_above_hull_meV_per_atom": 63}, "notes_on_the_results": {"notes": ["By their coarse meshes of k-points, the list's energies can be several meV off.", "The magnetic order is undecided, since the lowest states are too close to rank with confidence. One of them has a net moment of 9.0 μB per formula unit, and the values are for another. Spins are parallel out to 7.90 Å, and opposed in all of the U–U pairs at 7.93 Å and in all at 8.85 Å. The spins form alternating (001) layers, 7.6 Å apart.", "This is the lowest state found from seven collinear starts. The list's distances and energies, per U, are from rougher runs with fewer k-points, on the structure relaxed from parallel spins. With the two compared states relaxed and with the full k-points, this state lies 0.4 meV per U below parallel spins. The list leaves out further states, from +39 up.", "The ground state's bands, in r²SCAN+rVV10, touch or overlap only slightly, and that functional can close a real gap.", "Spin–orbit coupling takes the ground state's density of states at the Fermi level from 0.17 to 0.21 per eV per atom."]}}